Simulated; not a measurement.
{"formula": "Zr8Bi2S", "space_group": "C2/m", "property": "optical response and colour of a metal", "method": {"name": "r²SCAN", "program": "dft", "known_error": "In our tests on 21 metals, its reflectance near 633 nm missed the measured one by 4 percentage points in the median, but by 19 to 28 in copper, TiN and AuAl₂, and in an earlier test by 38 in VN."}, "notes": ["The spectrum is that of independent particles, without local fields or spin–orbit coupling. The free electrons' damping isn't calculated, but taken as 0.1 eV. The transitions between bands are smeared by 0.1 eV, and their lifetimes, which would smooth peaks and dips, are left out.", "A reflectance is a flat surface's at normal incidence, and the colour is that of its mirror reflection in daylight. They and ε are means over polarisations. The film is free-standing and has that mean ε, and the sunlight is AM1.5G. The sphere is far smaller than the wavelength, and a value for a range is a mean over photon energy.", "The lowest plasmon is taken as the first energy at which ε₁ rises through zero with an ε₂ under 2, or under 5 if that zero is sharp. The strongest peak of energy loss can lie far higher. Over 8 eV ε₁ often grazes zero, so the plasmon can be many eV wide, and another zero could have counted. Its energy hasn't been tested against measurement."], "values": {"unscreened_plasma_energy_of_free_electrons_eV": 2.42, "least_unscreened_plasma_energy_over_polarisations_eV": 1.81, "polarisation_of_plasmon_and_onset": "in the direction in which the crystal conducts best", "lowest_plasmon_eV": 16.97, "interband_onset_eV": null, "reflectance_percent": {"450 nm": 48, "550 nm": 51, "633 nm": 51, "650 nm": 52}, "permittivity_at_633_nm": {"ε1": 3.5, "ε2": 21}, "interband_ε2": {"0.5 eV": 62, "0.75 eV": 39, "1 eV": 31, "1.25 eV": 26, "1.5 eV": 25, "2 eV": 20, "3 eV": 15, "5 eV": 9.5}, "colour_CIELAB": {"L*": 76, "a*": 0, "b*": 2, "C*": 2}, "sunlight_absorbed_by_an_opaque_piece_percent": 46, "daylight_through_a_10_nm_film_percent": 23, "width_of_hyperbolic_range_eV": 0.0, "absorption_of_a_small_sphere_in_water_um2_per_um3": {"400 to 700 nm": 14, "700 to 1350 nm": 5.1}, "mean_interband_ε2_from_800_to_2500_nm": 34}, "structure": {"cell": {"a": 16.701, "b": 3.8, "c": 7.982, "beta": 94.52}, "sites": [["Zr", "4i", 0.0856, 0, 0.5106], ["Zr", "4i", 0.1583, 0, 0.0415], ["Zr", "4i", 0.2985, 0, 0.6441], ["Zr", "4i", 0.4849, 0, 0.7791], ["Bi", "4i", 0.3259, 0, 0.2451], ["S", "2a", 0, 0, 0]], "relaxed_in": "r²SCAN", "starting_structure": "a calculated one from the Alexandria database"}, "ground_state": {"method": "r²SCAN", "program": "dft", "energy_above_hull_meV_per_atom": 23, "magnetic_order": "none"}, "notes_on_the_results": {"notes": ["The free electrons' plasma energy is 2.42 eV (3.0 along b, 2.4 at 23° from a and 1.8 at 19° from c). The plasmon is given for light polarised in the direction in which the crystal conducts best. That polarisation's ε₁ first rises through zero at 0.89 eV, but with an ε₂ of 31 that is too damped to count as a plasmon. The lowest zero that is sharp, or has little loss, is the plasmon at 16.97 eV.", "For light polarised in the direction in which the crystal conducts best, the ε₂ of the transitions between bands is already over 1 at 0.3 eV, the lowest energy that is looked at, so no onset is given. A clear window, in which it stays under 1 just above the plasmon, is looked for only where the plasmon lies under 5 eV.", "At 633 nm, depending on the polarisation, the reflectance runs from 47 to 55%, a contrast of 8 points.", "The absorption of a small sphere of it in water has no strong, clear peak between 0.5 and 5 eV, but rises to 56 μm² per μm³ by 5 eV. The sphere's plasmon needs ε₁ near −3.5 and a small ε₂.", "From 2.70 eV to 4.54 eV, ε₁ is negative for one polarisation and positive for another, and that is the widest of several such stretches. But to count as hyperbolic it has to be larger in size than ε₂ in both, and no such range is 0.05 eV wide. Within that stretch it comes nearest at 4.24 eV, where ε is −2.5 + 12i at 26° from c and 1.6 + 12i at 31° from a."]}, "run_times": {"this_property": ["r²SCAN single point with independent-particle optics (11 atoms, 240 k-points, 111 empty bands, k·p interpolation between the k-points): 13 min on 16 vCPUs (AMD EPYC)."]}}